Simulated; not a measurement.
{"material": "amorphous SiO₂/largely crystalline HfO₂ with an oxide layer of 50% Ba and 50% Sc", "family": "dipole layers between amorphous silica and largely crystalline hafnia", "design": {"dopant": "Sc", "codopant": "Ba", "share": 50}, "added_cations_1e14_per_cm2": {"Ba": 3.63, "Sc": 3.63}, "method": "Learned potentials made this structure. NEP89 quenched the two films, and PET-MAD relaxed them, and then, with every mass set to 25 u, melted the middle of the stack at 5000 K, held it at 3200 K for 4.5 ps, cooled it to 1400 K in 9 ps and then to 100 K, and relaxed it. r²SCAN at 500 eV (PAW, Γ point, dipole correction) then relaxed it for up to 12 steps, towards 0.12 eV/Å. Atoms tagged 0 stayed where the potentials put them, and those tagged 2 moved as one body. The undoped stacks' and crystalline oxides' values were calculated beforehand in the DFT code, with the same PAW files. A threshold shift is the vacuum step of a blank, which is the same stack with a layer of HfO₂, less this stack's.", "check_against_measurements": "This method missed its check: for six elements, differences between mean shifts were 0.32 V off, where 0.25 was allowed and predicting no change gives 0.44. That supports a large change's direction, and not its size. The other quantities are unchecked. No measured shift was compared for Ba. Measured with Sc alone, in other stacks: −0.05 V for a whole film of its oxide, with fixed charge taken out (Adachi et al., ECS Transactions 11(4), 157, 2007).", "limits": "There is no silicon channel, gate metal or fixed charge, and the layer was put at the interface by hand. The potentials have no explicit long-range electrostatics. PET-MAD's energies favour large dipoles more than r²SCAN's do, so it probably exaggerates differences between layers. The slab's free faces can set its gap. The melt's height is fixed by an assumed volume for each oxide, which the added thickness mostly repeats.", "note": "This is one small glass. Its step scatters from glass to glass by 0.6 to 1.2 V, depending on the layer, so only the mean of many is a prediction. A state's shares are as the DFT code divides it among the atoms, and another division would give other shares.", "zero_of_the_shifts": "The blank only adds HfO₂ to HfO₂, which should shift nothing, yet its vacuum step lies 0.26 ± 0.05 V from that of the stack with no layer, for an unknown cause. So the zero of these shifts is unsure by about that much, and those from the blank were mostly more negative than the measured ones.", "threshold_shift_of_all_cells_V": {"mean": -0.88, "standard_error": 0.081, "cells": 128, "mean_from_the_stack_with_no_layer": -0.615}, "r2SCAN": {"vacuum_step_hafnia_less_silica_eV": -0.218, "slab_gap_eV": 3.91, "highest_filled_state_shares": {"O": 0.95, "Si": 0.0, "Hf": 0.05, "Ba": 0.0, "Sc": 0.0}, "lowest_empty_state_shares": {"O": 0.48, "Si": 0.04, "Hf": 0.17, "Ba": 0.07, "Sc": 0.24}, "threshold_shift_V": -1.302, "largest_force_left_eV_per_angstrom": 5.551, "dopants": {"Ba": {"effective_coordination_number": 5.44, "oxygen_bond_angstrom": 2.721, "share_of_its_oxygens_on_Si": 0.58, "share_of_its_oxygens_on_Hf": 0.58}, "Sc": {"effective_coordination_number": 4.67, "oxygen_bond_angstrom": 2.048, "share_of_its_oxygens_on_Si": 0.56, "share_of_its_oxygens_on_Hf": 0.44}}, "Si_O_Si_bridges": 41, "oxygens_on_one_Si": 15, "O_O_bonds": 0}, "structure_from_the_learned_potentials": {"cell_angstrom": [10.5, 10.5, 29.0], "elements": "O Si O Si O O O Si O O Si Si O O Si Si O Si O Si O O O O O O Si O O Si Si O Si O O O O O O O O O Si O Si Si Si Si O O O O O O O O Si Si O O O O Si Si O O Si O O O O Si O O Hf O Hf O O O O O O O Hf Hf O Hf O O O O O O O O O O O Hf O Hf O O O Hf Hf O Hf O Hf O O O O Hf O O O O O Hf Hf Hf O Hf O Hf O O O O O Hf Hf O Hf Hf Hf O Hf O Hf O O Ba Sc O Ba Sc Ba Sc O O O O O Sc O O O Ba", "tags": "100110101110011100010110001110011100100000011001011110001000101100111110121121111111111222122111222222212111222122212121222111112221211222211122111111111111111111", "positions_angstrom": [[7.196, 9.962, 10.836], [8.084, 5.656, 6.486], [2.458, 1.23, 7.682], [2.154, 0.584, 11.62], [4.192, 6.191, 9.832], [4.621, 7.228, 5.391], [2.382, 3.183, 9.736], [8.967, 0.831, 7.07], [3.923, 7.476, 12.192], [5.627, 8.245, 10.352], [2.851, 3.481, 11.266], [7.81, 8.662, 6.687], [7.625, 8.585, 8.32], [8.104, 6.466, 10.376], [4.073, 7.93, 13.804], [6.589, 9.181, 9.452], [8.011, 5.58, 8.114], [2.859, 3.557, 5.653], [8.404, 7.239, 6.159], [9.036, 7.006, 13.47], [5.014, 1.647, 7.128], [0.128, 6.96, 13.561], [8.84, 0.679, 12.643], [6.356, 9.006, 6.055], [0.539, 3.223, 7.85], [4.599, 8.04, 7.854], [5.881, 2.876, 11.072], [9.51, 4.336, 10.031], [6.002, 6.105, 11.847], [5.016, 5.669, 5.805], [3.93, 6.607, 8.28], [8.54, 8.471, 12.768], [1.224, 7.38, 9.144], [2.109, 4.712, 11.981], [9.648, 1.973, 6.121], [4.716, 5.544, 7.382], [1.153, 0.755, 10.287], [10.43, 6.488, 8.838], [6.643, 5.344, 5.721], [5.637, 10.237, 8.644], [2.336, 6.854, 8.038], [2.965, 3.714, 7.264], [6.07, 1.26, 8.275], [7.124, 3.912, 11.276], [4.938, 6.961, 11.021], [10.417, 3.417, 6.331], [4.815, 8.59, 6.325], [8.581, 9.826, 11.788], [9.85, 0.458, 8.364], [9.678, 9.588, 10.646], [3.081, 8.583, 17.652], [2.31, 2.176, 12.105], [1.61, 7.236, 10.685], [3.967, 4.629, 5.058], [7.546, 1.38, 7.628], [0.984, 8.976, 8.93], [1.047, 3.541, 17.997], [3.644, 0.997, 6.54], [3.87, 9.921, 6.11], [9.304, 4.615, 6.101], [4.464, 3.619, 11.274], [1.226, 3.705, 5.349], [9.11, 5.671, 9.31], [7.461, 5.498, 11.497], [8.76, 9.914, 6.282], [3.258, 1.998, 5.293], [0.174, 10.202, 9.526], [8.46, 5.659, 12.754], [5.972, 2.183, 9.611], [6.031, 1.8, 12.296], [1.353, 10.272, 12.715], [2.073, 2.758, 8.216], [8.736, 5.257, 19.857], [3.222, 9.032, 22.12], [10.375, 6.444, 19.731], [7.032, 7.33, 17.929], [1.469, 7.918, 22.406], [0.738, 3.85, 16.376], [9.739, 10.217, 18.806], [7.025, 10.083, 18.66], [6.755, 2.099, 18.304], [10.134, 7.377, 18.009], [5.755, 1.958, 15.5], [1.513, 7.721, 20.246], [6.959, 8.671, 14.961], [3.154, 8.818, 19.633], [1.906, 10.499, 19.596], [10.22, 0.005, 23.509], [8.469, 4.103, 23.935], [4.968, 4.102, 23.942], [6.208, 4.883, 19.044], [8.471, 1.297, 23.884], [1.472, 9.357, 23.933], [4.524, 10.379, 20.014], [10.216, 2.58, 18.239], [1.461, 2.465, 20.318], [10.219, 9.032, 22.12], [8.468, 9.354, 23.935], [4.969, 6.545, 23.885], [3.221, 5.252, 23.511], [10.217, 1.255, 21.924], [3.222, 0.002, 23.512], [1.466, 6.546, 23.878], [8.434, 1.393, 15.885], [1.466, 1.298, 23.881], [10.367, 1.203, 19.824], [8.592, 8.69, 18.206], [8.477, 2.215, 20.28], [6.72, 0.003, 23.511], [3.222, 3.783, 22.12], [8.468, 2.667, 22.409], [8.207, 4.237, 17.055], [6.716, 3.784, 22.121], [3.221, 1.256, 21.929], [4.97, 9.353, 23.938], [3.815, 2.427, 16.278], [6.714, 6.506, 21.929], [8.269, 7.092, 14.887], [6.717, 9.034, 22.119], [4.954, 2.441, 20.298], [10.219, 6.505, 21.925], [8.468, 7.918, 22.409], [6.718, 5.252, 23.513], [9.358, 3.155, 15.983], [4.94, 7.709, 20.199], [6.764, 0.663, 16.884], [2.627, 0.966, 15.599], [3.205, 1.548, 19.67], [1.472, 4.104, 23.935], [3.221, 6.506, 21.927], [4.973, 1.296, 23.887], [5.431, 7.34, 14.472], [8.471, 6.544, 23.879], [7.824, 3.751, 18.979], [6.656, 6.682, 19.753], [10.221, 3.781, 22.12], [4.97, 7.916, 22.41], [1.471, 2.667, 22.407], [10.22, 5.252, 23.508], [8.244, 9.456, 16.312], [6.268, 0.9, 19.938], [3.799, 4.36, 16.08], [4.969, 2.665, 22.412], [6.718, 1.258, 21.927], [2.69, 7.331, 14.342], [0.319, 10.09, 14.793], [1.805, 6.623, 12.464], [4.391, 0.997, 17.666], [10.129, 2.967, 11.806], [5.237, 10.397, 12.328], [1.89, 6.302, 16.528], [3.762, 9.965, 16.382], [3.656, 0.128, 11.253], [0.984, 4.957, 18.788], [4.156, 9.534, 13.892], [8.472, 7.812, 20.199], [8.762, 3.239, 14.128], [7.403, 1.685, 13.94], [5.675, 9.534, 16.254], [6.756, 10.217, 13.775], [2.498, 2.767, 18.014], [6.089, 5.434, 16.23]]}, "structure_after_r2SCAN": {"cell_angstrom": [10.5, 10.5, 29.0], "elements": "O Si O Si O O O Si O O Si Si O O Si Si O Si O Si O O O O O O Si O O Si Si O Si O O O O O O O O O Si O Si Si Si Si O O O O O O O O Si Si O O O O Si Si O O Si O O O O Si O O Hf O Hf O O O O O O O Hf Hf O Hf O O O O O O O O O O O Hf O Hf O O O Hf Hf O Hf O Hf O O O O Hf O O O O O Hf Hf Hf O Hf O Hf O O O O O Hf Hf O Hf Hf Hf O Hf O Hf O O Ba Sc O Ba Sc Ba Sc O O O O O Sc O O O Ba", "tags": "100110101110011100010110001110011100100000011001011110001000101100111110121121111111111222122111222222212111222122212121222111112221211222211122111111111111111111", "positions_angstrom": [[7.224, 9.899, 10.769], [8.084, 5.656, 6.486], [2.458, 1.23, 7.682], [2.159, 0.478, 11.607], [4.27, 6.123, 9.777], [4.621, 7.228, 5.391], [2.341, 3.14, 9.748], [8.967, 0.831, 7.07], [4.004, 6.945, 12.22], [5.528, 8.263, 10.434], [2.825, 3.367, 11.299], [7.81, 8.662, 6.687], [7.625, 8.585, 8.32], [8.061, 6.817, 10.342], [4.16, 7.64, 13.736], [6.551, 9.123, 9.449], [8.011, 5.58, 8.114], [2.859, 3.557, 5.653], [8.404, 7.239, 6.159], [9.097, 6.836, 13.339], [5.014, 1.647, 7.128], [0.185, 6.92, 13.498], [8.923, 0.638, 12.479], [6.356, 9.006, 6.055], [0.539, 3.223, 7.85], [4.599, 8.04, 7.854], [5.859, 2.775, 11.119], [8.937, 4.683, 10.327], [6.266, 5.942, 11.662], [5.016, 5.669, 5.805], [3.93, 6.607, 8.28], [8.583, 8.341, 12.731], [1.244, 7.395, 9.148], [2.03, 4.596, 11.97], [9.648, 1.973, 6.121], [4.716, 5.544, 7.382], [1.089, 0.721, 10.321], [10.43, 6.488, 8.838], [6.643, 5.344, 5.721], [5.637, 10.237, 8.644], [2.336, 6.854, 8.038], [2.965, 3.714, 7.264], [6.07, 1.26, 8.275], [7.122, 3.732, 11.375], [5.087, 6.766, 10.999], [10.417, 3.417, 6.331], [4.815, 8.59, 6.325], [8.582, 9.729, 11.772], [9.85, 0.458, 8.364], [9.657, 9.442, 10.598], [3.329, 8.032, 17.597], [2.265, 2.068, 12.124], [1.657, 7.19, 10.664], [3.967, 4.629, 5.058], [7.546, 1.38, 7.628], [0.984, 8.976, 8.93], [1.263, 3.074, 17.842], [3.644, 0.997, 6.54], [3.87, 9.921, 6.11], [9.304, 4.615, 6.101], [4.429, 3.522, 11.3], [1.226, 3.705, 5.349], [8.995, 5.984, 9.318], [7.779, 5.297, 11.202], [8.76, 9.914, 6.282], [3.258, 1.998, 5.293], [0.134, 10.169, 9.546], [8.708, 5.489, 12.54], [5.951, 2.164, 9.608], [5.996, 1.641, 12.272], [1.448, 10.026, 12.654], [2.073, 2.758, 8.216], [8.794, 4.803, 19.694], [3.387, 8.456, 21.935], [10.489, 5.948, 19.545], [7.176, 6.82, 17.734], [1.634, 7.342, 22.22], [0.993, 3.469, 16.229], [9.881, 9.746, 18.499], [7.2, 9.557, 18.455], [6.946, 1.573, 18.176], [10.292, 6.866, 17.801], [6.055, 1.632, 15.477], [1.647, 7.184, 20.077], [6.993, 8.415, 14.699], [3.321, 8.272, 19.559], [2.074, 9.994, 19.377], [10.385, -0.571, 23.323], [8.634, 3.526, 23.749], [5.133, 3.526, 23.756], [6.276, 4.388, 18.846], [8.636, 0.72, 23.698], [1.637, 8.78, 23.747], [4.684, 9.824, 19.876], [10.53, 1.986, 17.97], [1.614, 1.945, 20.125], [10.384, 8.456, 21.934], [8.633, 8.778, 23.749], [5.134, 5.969, 23.699], [3.386, 4.676, 23.325], [10.382, 0.679, 21.738], [3.387, -0.575, 23.326], [1.632, 5.97, 23.692], [8.754, 0.962, 15.655], [1.631, 0.722, 23.696], [10.549, 0.663, 19.607], [8.743, 8.156, 17.996], [8.694, 1.715, 20.096], [6.885, -0.573, 23.325], [3.387, 3.206, 21.934], [8.633, 2.09, 22.223], [8.451, 3.707, 17.032], [6.881, 3.207, 21.936], [3.386, 0.679, 21.743], [5.135, 8.777, 23.752], [4.096, 2.034, 16.198], [6.879, 5.93, 21.743], [8.23, 6.768, 14.685], [6.882, 8.458, 21.933], [5.148, 1.9, 20.129], [10.384, 5.928, 21.739], [8.633, 7.342, 22.223], [6.883, 4.675, 23.327], [9.615, 2.739, 15.884], [5.096, 7.163, 20.032], [7.146, 0.241, 16.729], [2.97, 0.522, 15.518], [3.375, 1.056, 19.51], [1.637, 3.528, 23.749], [3.386, 5.929, 21.742], [5.138, 0.72, 23.701], [5.423, 7.029, 14.53], [8.636, 5.967, 23.693], [7.883, 3.252, 18.891], [6.817, 6.148, 19.555], [10.386, 3.204, 21.934], [5.135, 7.339, 22.224], [1.636, 2.09, 22.222], [10.386, 4.676, 23.322], [8.355, 8.994, 16.088], [6.406, 0.321, 19.762], [4.126, 3.951, 15.902], [5.134, 2.089, 22.226], [6.883, 0.681, 21.741], [2.694, 7.335, 14.33], [0.593, 9.592, 14.805], [1.852, 6.524, 12.434], [4.518, 0.624, 17.682], [10.133, 2.951, 11.803], [5.327, 10.202, 12.062], [2.38, 5.791, 16.503], [3.954, 9.588, 16.524], [3.649, 0.105, 11.141], [1.098, 4.457, 18.672], [4.448, 9.18, 13.494], [8.647, 7.329, 19.986], [8.826, 3.048, 14.118], [7.484, 1.471, 13.834], [5.824, 9.343, 16.024], [6.904, 10.022, 13.537], [2.76, 2.423, 17.884], [6.518, 4.944, 15.851]]}, "run_times": ["melt and quench of 2 cells with the learned potential PET-MAD, 64 runs (162 atoms): 1,989 to 7,762 s each on 4 vCPUs (AMD EPYC, Intel Xeon).", "r²SCAN relaxation, 128 runs (162 atoms): 109 to 644 s each on 16 vCPUs (AMD EPYC, Intel Xeon).", "HSE06 single point, 4 runs (162 atoms): 524 to 730 s each on 16 vCPUs (AMD EPYC)."]}